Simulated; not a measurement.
{"formula": "Y2Fe14B", "space_group": "P4_2/mnm", "property": "the elastic constants, and the bulk, shear and Young's moduli, in a hybrid", "method": {"name": "small strains in a hybrid, starting from the crystal as relaxed in r²SCANh", "program": "dft", "run_in": "r²SCANh", "by_quantity": ["elastic constant C₁₁, elastic constant C₁₂, elastic constant C₁₃, elastic constant C₃₃, elastic constant C₄₄, elastic constant C₆₆, isotropic Poisson's ratio, isotropic shear modulus, isotropic Young's modulus: r²SCANh; perhaps far from converged in the k-mesh"], "in_general": "The crystal is strained slightly along each independent direction, in the hybrid that relaxed it and its own magnetic order. Each cell's atoms are relaxed on a coarse k-mesh, and r²SCAN's change of stress on a fine one corrects for that, except in a magnetic or correlated insulator, or where a strain nearly closes r²SCAN's gap. The moduli are Hill's means at 0 K. The DFT code relaxes the crystal and each strained cell's atoms, and gives the stresses. Our own scripts combine them and fit the constants.", "caveats": ["A hybrid's shear constants of a metal may be far from converged on this k-mesh, and any instability may be the mesh's. In one test in PBE0, C₁₁ − C₁₂ ran from −29 to +86 GPa over five meshes.", "Those differ slightly, which adds to the error of any difference between the runs, and can by itself fail a check."]}, "caution": "Some of these results are doubtful; see the notes after them.", "structure": {"cell": {"a": 8.793, "c": 12.122}, "sites": [["Y", "4f", 0.1443, 0.1443, 0], ["Y", "4g", 0.2691, 0.7309, 0], ["Fe", "4c", 0, 0.5, 0], ["Fe", "4e", 0, 0, 0.3826], ["Fe", "8j", 0.1827, 0.1827, 0.2547], ["Fe", "8j", 0.401, 0.401, 0.3002], ["Fe", "16k", 0.0355, 0.6387, 0.1762], ["Fe", "16k", 0.0659, 0.7268, 0.3709], ["B", "4f", 0.3761, 0.3761, 0]], "relaxed_in": "r²SCANh", "starting_structure": "a measured one from the Crystallography Open Database"}, "values": {"bulk_modulus_in_GPa": 128, "shear_modulus_in_GPa": 71, "Young's_modulus_in_GPa": 179}, "notes_on_the_results": {"notes": ["The DFT code strained the relaxed crystal in r²SCANh. Its largest moment is 3.11 μB. Its stresses are corrected for a coarse k-mesh by runs of r²SCAN. r²SCAN has next to no gap there, so that correction is rough. With unscreened exchange a metal's shear constants may be further off. In our tests of HSE06 on six metals, a third fewer k-points along each axis of the coarse mesh moved the bulk modulus by up to 1% and the shear modulus by up to 17%. None of the six had moments, and a magnet's moduli may move more. HSE06 is poor for d metals. In a magnetic alloy or element, r²SCANh has several states of the d orbitals, and one of lower symmetry may lie below this one. In our tests in HSE06 one did in four of eight such metals, by 0.04 to 0.21 eV per atom.", "Elastic constants in GPa (atoms relaxed under strains of about 2%, x along a and y in the plane of a and b): C₁₁ = 231, C₁₂ = 103, C₁₃ = 69.8, C₃₃ = 215, C₄₄ = 74.1, C₆₆ = 62.1.", "A polycrystal, by Hill's mean: bulk modulus 128 GPa, shear modulus 70.6 GPa, Young's modulus 179 GPa, Poisson's ratio 0.27.", "Held at r²SCANh's lattice and not its own, and with its atoms relaxed, r²SCAN gives a bulk modulus of 127 GPa and a shear modulus of 73.1 GPa."], "on_the_method": {"caveats": ["The DFT code strained the relaxed crystal in r²SCANh. Its largest moment is 3.11 μB. Its stresses are corrected for a coarse k-mesh by runs of r²SCAN.", "r²SCAN has next to no gap there, so that correction is rough. With unscreened exchange a metal's shear constants may be further off. In our tests of HSE06 on six metals, a third fewer k-points along each axis of the coarse mesh moved the bulk modulus by up to 1% and the shear modulus by up to 17%.", "None of the six had moments, and a magnet's moduli may move more. HSE06 is poor for d metals. In a magnetic alloy or element, r²SCANh has several states of the d orbitals, and one of lower symmetry may lie below this one. In our tests in HSE06 one did in four of eight such metals, by 0.04 to 0.21 eV per atom."]}}, "run_times": {"this_calculation": ["r²SCAN relaxation in a fixed cell for the elastic constants (68 atoms, 144 k-points, spin-polarised, 6 steps): 6.5 h on 16 vCPUs (Intel Xeon).", "r²SCAN relaxation in a fixed cell for the elastic constants, 4 runs (68 atoms, 144 k-points, spin-polarised, 6 steps): 66 min to 2.0 h each on 32 vCPUs, summing to 5.7 h.", "r²SCANh relaxation in a fixed cell for the elastic constants, 5 runs (68 atoms, 4 k-points, spin-polarised): from 60 min (6 steps) to 7.9 h (8 steps) on 32 vCPUs, summing to 18 h.", "r²SCAN single point for the elastic constants, 3 runs (68 atoms, 4 k-points, spin-polarised): 1.7 to 1.8 min each on 4 vCPUs (Intel Xeon), summing to 5.2 min.", "r²SCAN single point for the elastic constants, 2 runs (68 atoms, 4 k-points, spin-polarised): 43 to 50 s each on 16 vCPUs (Intel Xeon).", "r²SCAN single point for the elastic constants (68 atoms, 144 k-points, spin-polarised): 48 min on 16 vCPUs (Intel Xeon).", "r²SCAN single point for the elastic constants, 4 runs (68 atoms, 144 k-points, spin-polarised): 12 to 84 min each on 32 vCPUs (Intel Xeon), summing to 2.5 h.", "Together these used 957 vCPU-hours."]}}